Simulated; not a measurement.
{"formula": "BaLa3Te4", "space_group": "Cmmm", "property": "relaxed structure and formation energy", "method": {"name": "r²SCAN+rVV10", "program": "dft"}, "notes": ["A learned potential took the relaxation's first steps, and DFT finished it. No distortion of lower symmetry was looked for, except any that an order of spins or orbitals brings, so the crystal may be unstable against one.", "The values with spin–orbit coupling rest on a further run, with no atom moved. All the others leave it out.", "The hull is built from a list of measured and predicted phases of these elements, in the same method. Most of those were relaxed by a learned potential and then loosely by DFT, which in a few left the potential's cell as it was.", "The states at the Fermi level are averaged over about 0.1 eV.", "A label such as La1 counts that element's sites, in the structure's order.", "The formation energy is relative to bcc Ba, double hcp La and trigonal Te.", "Our list of phases has no other structure of this formula, so none was compared."], "values": {"formation_energy_eV_per_atom": -1.877, "energy_above_hull_meV_per_atom": 33, "cohesive_energy_eV_per_atom": 4.99, "band_gap_eV": 0.0, "states_at_fermi_level_per_eV_per_atom": 0.58, "unenhanced_sommerfeld_coefficient_mJ_per_K2_per_mol_of_atoms": 1.36, "density_g_per_cm3": 6.21, "volume_Å3_per_atom": 35.57, "magnetic_order": "none", "formation_energy_with_spin_orbit_eV_per_atom": -1.871, "band_gap_with_spin_orbit_eV": 0.0, "states_at_fermi_level_with_spin_orbit_per_eV_per_atom": 0.58, "dimensions_of_bonding": 3, "is_polar": false, "nearest_neighbours_Å": {"La–Te": 3.21, "Ba–Te": 3.36}, "neighbours": {"Ba": "6 Te (2 at 3.36 and 4 at 3.37 Å) [BaTe₆ octahedron, angles 87 to 93°]", "La1": "6 Te (4 at 3.21 and 2 at 3.22 Å) [LaTe₆ octahedron]", "La2": "6 Te at 3.29 Å [LaTe₆ octahedron]", "Te1": "4 La (2 at 3.21 and 2 at 3.29 Å) and 2 Ba at 3.37 Å", "Te2": "5 La (1 at 3.22 and 4 at 3.29 Å) and 1 Ba at 3.36 Å"}, "lowest_mixture_of_other_formulas": [{"formula": "LaTe", "space_group": "Fm-3m", "share_of_atoms": 0.75, "formation_energy_eV_per_atom": -1.842, "structure_is_from": "the Materials Project"}, {"formula": "BaTe", "space_group": "Fm-3m", "share_of_atoms": 0.25, "formation_energy_eV_per_atom": -2.114, "structure_is_from": "the Materials Project"}], "energy_above_that_mixture_meV_per_atom": 33}, "structure": {"cell": {"a": 9.364, "b": 13.155, "c": 4.62}, "sites": [["Ba", "2a", 0, 0, 0], ["La", "2b", 0.5, 0, 0], ["La", "4f", 0.25, 0.25, 0.5], ["Te", "4h", 0.2614, 0, 0.5], ["Te", "4i", 0, 0.2553, 0]], "relaxed_in": "r²SCAN+rVV10", "before_relaxation": {"source": "a calculated one from the Alexandria database", "space_group": "Cmmm", "cell": {"a": 9.405, "b": 13.208, "c": 4.642}, "sites": [["Ba", "2a", 0, 0, 0], ["La", "2b", 0.5, 0, 0], ["La", "4f", 0.25, 0.25, 0.5], ["Te", "4h", 0.2628, 0, 0.5], ["Te", "4i", 0, 0.256, 0]]}}, "notes_on_the_results": {"notes": ["Through its 6 Te, Ba shares edges with 2 Ba and 10 La, and corners with 6 La. Through its 6 Te, La1 shares edges with 2 Ba and 10 La, and corners with 6 Ba. Through its 6 Te, La2 shares edges with 4 Ba and 8 La, and corners with 6 La (La–Te–La 176 to 178°).", "The relaxed crystal is itself among the listed phases, one from Alexandria.", "No lower state came from starting with parallel or opposed spins."], "on_the_method": {"known_error": "On compounds with a large volume per atom in our tests, it missed measured formation enthalpies by 0.06 eV per atom and volumes by 1.7% on average. Its competing phases and elements may have used any of our builds. Put on one zero, their energies agreed within 0.13 meV per atom in nine of ten, but about one magnetic run in fifty ended in another state."}}, "run_times": {"relaxation_and_ground_state": ["The learned potential PET-MAD, first guess at the structure, which DFT may not use (8 atoms): 16 s on 4 vCPUs (Intel Xeon).", "r²SCAN+rVV10 single point, 8 runs (8 atoms): from 11 s (120 k-points, light settings) to 17 s (120 k-points, spin-polarised, light settings) on 4 vCPUs (AMD EPYC), summing to 1.9 min.", "r²SCAN+rVV10 single point, 4 runs (spin-polarised, light settings): from 9 s (8 atoms, 120 k-points) to 17 s (16 atoms, 60 k-points) on 16 vCPUs (AMD EPYC), summing to 55 s.", "r²SCAN+rVV10 relaxation, 2 runs (8 atoms): 13 s (128 k-points, 6 steps) and 19 s (324 k-points, 4 steps) on 16 vCPUs (AMD EPYC).", "r²SCAN+rVV10 single point with band energies (8 atoms, 144 k-points, bands at 150 k-points): 15 s on 16 vCPUs (AMD EPYC).", "r²SCAN+rVV10 single point with density of states (8 atoms, 105 k-points, 840-point k-mesh for the density of states): 10 s on 16 vCPUs (AMD EPYC).", "r²SCAN+rVV10+SOC single point with density of states (8 atoms, 105 k-points, 840-point k-mesh for the density of states): 56 s on 16 vCPUs (AMD EPYC).", "Together these used 54 vCPU-minutes."]}}